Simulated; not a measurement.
{"formula": "Tl3FeCl5", "space_group": "I422", "property": "orbital make-up of the electronic states", "method": {"name": "r²SCAN+U+rVV10 (U = 2.5 eV on Fe), with Löwdin's projections of the states", "program": "our DFT code", "known_error": "In our tests on eleven compounds of Cr to Ni, VASP's U, which acts on other orbitals than our DFT code's, gave the d states 1 to 9 points more of the valence edge, in one made the lowest empty state another band's, and moved the d states' centre up by up to 0.4 eV and the anion's p down by up to 0.6 in the five where those were compared, while another choice of orbitals often changes a share by 10 to 60% of itself."}, "notes": ["Our DFT code projects the states on free atoms' orbitals, made orthogonal by Löwdin's method, and our own script averages over energy, so counts and shares are approximate.", "A shell's centre is the mean energy of the middle 80% of its filled states, over all its element's atoms, and its marks are the means around their 10% and 90% points. Its count includes its share of the bonds, so a formally empty shell has one too.", "Energies are from the valence-band top, and states are counted down to −12 eV, or −17 for Tl 6s, Tl 6p and Cl 3p. A shell may have gaps between its marks, so its centre is a mean and needn't be a level. Weight in a distant band can pull a mark far out, and the centre too.", "The U lowers the filled states of the shell that it acts on and raises the empty ones, so these figures depend on its size.", "The shares of the highest filled and the lowest empty state are means over any states that are degenerate with them. Those within 0.3 eV can differ, since a flatter band nearby can outweigh that state.", "The rest of the states lies in shells that aren't named, such as most elements' outer s, or in no orbital, as between the atoms. Most metals' empty p shells aren't projected on, so their neighbours' counts and shares take in part of that weight.", "These states are calculated without spin–orbit coupling, which would split Tl 6p.", "The remaining notes are on the crystal's structure and ground state.", "In our tests on five chlorides and bromides, the gap in r²SCAN with a U was up to 1.5 eV too narrow.", "r²SCAN+U+rVV10 can choose the wrong magnetic order, or give one to a crystal that really has none.", "With a U, an order of the d orbitals can distort a crystal far more than it really does."], "caution": "The crystal's structure or ground state is in some doubt; see the notes after the results.", "structure": {"cell": {"a": 8.203, "c": 14.691}, "sites": [["Tl", "2a", 0, 0, 0], ["Tl", "2b", 0, 0, 0.5], ["Tl", "8j", 0.155, 0.655, 0.25], ["Fe", "4c", 0, 0.5, 0], ["Cl", "4e", 0, 0, 0.26], ["Cl", "16k", 0.152, 0.3368, 0.0961]], "relaxed_in": "r²SCAN+U+rVV10 (U = 2.5 eV on Fe)", "starting_structure": "a calculated one from the Materials Project"}, "values": {"filled_shells": {"Tl 6s": {"electrons_per_atom": 1.9, "centre_eV": -3.46, "lower_mark_eV": -5.3, "upper_mark_eV": -0.8}, "Tl 6p": {"electrons_per_atom": 0.8, "centre_eV": null, "lower_mark_eV": null, "upper_mark_eV": -1.4}, "Fe 3d": {"electrons_per_atom": 6.2, "centre_eV": -3.68, "lower_mark_eV": -5.4, "upper_mark_eV": -0.5}, "Cl 3p": {"electrons_per_atom": 5.5, "centre_eV": -2.42, "lower_mark_eV": -4.5, "upper_mark_eV": -1.0}}, "shares_within_0.3_eV_of_the_valence_band_top_percent": {"Fe 3d": 59, "Cl 3p": 31, "Tl 6s": 8, "Tl 6p": 1, "the rest": 1}, "shares_within_0.3_eV_of_the_conduction_band_bottom_percent": {"Fe 3d": 84, "Cl 3p": 6, "Tl 6p": 5, "the rest": 4}, "shares_of_the_highest_filled_state_percent": {"Fe 3d": 63, "Cl 3p": 30, "Tl 6s": 5, "Tl 6p": 1, "the rest": 1}, "shares_of_the_lowest_empty_state_percent": {"Fe 3d": 83, "Tl 6p": 9, "Cl 3p": 4, "the rest": 4}}, "ground_state": {"method": "r²SCAN+U+rVV10", "program": "our DFT code", "energy_above_hull_meV_per_atom": 27, "magnetic_order": "antiferromagnetic"}, "notes_on_the_results": {"notes": ["Part of Tl 6p lies far down, among the s bands, which pull its lower mark down to −15.0 eV, and can pull its centre too, which comes out at −5.16 eV, so neither is given as a value.", "The remaining notes are on the crystal's structure and ground state.", "The crystal's relaxation began in space group I4/mcm with 18 atoms in the primitive cell, and didn't keep that symmetry.", "The electrons with a U may settle in several states, and this is the lowest that a search found in this cell."]}, "run_times": {"this_property": ["Our DFT code, r²SCAN+U+rVV10 single point with density of states (18 atoms, 4×4×4 k-mesh, 8×8×8 k-mesh for the density of states, spin-polarised): 2.6 min on 16 vCPUs (AMD EPYC)."]}}